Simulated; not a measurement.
{"formula": "Cs3Bi2Br9", "space_group": "P-3m1", "property": "Bader charges", "method": {"name": "r²SCAN+rVV10, with Bader's analysis of the density", "program": "our DFT code", "known_error": "In our tests on over 100 crystals, our DFT code's and VASP's mean charges of an element differed by 0.01 e in the median, and by about 0.3 e at most, in perchlorates, where our DFT code's match a calculation with all the electrons."}, "notes": ["Sites are numbered by element in the order of the structure's list, and are given only where an element's atoms differ by 0.05 e or more.", "A Bader charge is not an oxidation state: in a salt it's usually smaller, and in an alloy it also counts how the atoms share the space.", "Our own script averages the atoms' charges, and gives any maximum of the density on a bond between two like atoms of a non-metal or metalloid to those atoms.", "The values leave out spin–orbit coupling.", "The remaining notes are on the crystal's structure and ground state.", "Without spin–orbit coupling, the gap in r²SCAN+rVV10 of a compound of Pb, Bi or Po can be far wider than the real one, as it is in PbTe and Bi₂Te₃.", "With spin–orbit coupling a gap in r²SCAN+rVV10 is usually too narrow, so it needn't be nearer the real one than the gap without."], "structure": {"cell": {"a": 7.896, "c": 9.798}, "sites": [["Cs", "1a", 0, 0, 0], ["Cs", "2d", "1/3", "2/3", 0.336], ["Bi", "2d", "1/3", "2/3", 0.8068], ["Br", "3e", 0.5, 0, 0], ["Br", "6i", 0.1638, 0.8362, 0.6593]], "relaxed_in": "r²SCAN+rVV10", "starting_structure": "a measured one from the Crystallography Open Database"}, "values": {"mean_charges_e": {"Cs": 0.87, "Bi": 1.48, "Br": -0.62}, "charges_of_unlike_sites_e": {"Br1": -0.67, "Br2": -0.59}, "mean_basin_volumes_Å3": {"Cs": 40.9, "Bi": 21.5, "Br": 40.3}}, "ground_state": {"method": "r²SCAN+rVV10", "program": "our DFT code", "energy_above_hull_meV_per_atom": 0, "magnetic_order": "none"}, "run_times": {"this_property": ["Our DFT code, r²SCAN+rVV10 single point with Bader charges (14 atoms, 100 k-points): 26 s on 4 vCPUs (AMD EPYC)."]}}